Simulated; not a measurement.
{"material": "amorphous Ta₆₇Zn₃₃ oxide", "family": "optical oxide films and glasses", "design": {"base": "Ta", "second": "Zn", "second_percent": 33, "third": null, "third_percent": 0, "fourth": null, "fourth_percent": 0}, "nominal_atomic_percent": {"O": 66.72, "Ta": 22.3, "Zn": 10.98}, "method": "One cell of this glass, which learned potentials quenched from the melt and DFT then relaxed. One cell's values scatter about the glass's. Springs kept the hot anions from pairing. So fast a quench leaves more disorder than a real glass has, and the composition may really crystallise or unmix. VASP then calculated the cells in r²SCAN+rVV10 at one k-point, without spin. A cell counts as relaxed if no force is over 0.15 eV/Å. A learned potential proposes how the ions follow a strain or a field, and directions in which it slides are pinned. That can leave one cell's modulus a fifth too high. The moduli are Voigt's averages, an upper bound. Neighbours are counted within 1.32 times the cation's usual distance to its three nearest anions, and their means are over the cations. The mean bond length averages each kind of bond's median. The formation energy is from the elements' crystals and molecules, whose runs had their own cutoff and k-meshes, with no correction. The electrons' responses are plain r²SCAN's. The spectrum is of independent electrons on a finer mesh, with the empty bands raised by HSE06's shift. Tauc's line is fitted where α is 30,000 to 200,000 per cm, and no gap is given where it ends well below the cells' lowest transitions. The index is at 633 nm, from ε∞ in a finite field, with that spectrum's dispersion.", "check_against_measurements": {"summary": "Against measurements on dense films and bulk glasses of oxides and oxynitrides, this method's mean error, and its root-mean-square error in a change, were: density 1% low and 5% (45 cases); Young's modulus 18% low and 21% (29 cases); index 1% high and 3% (34 cases); dielectric constant κ 3% low and 37% (76 cases); Tauc gap 13% low and 23% (31 cases, and 1 with no value). Over amorphous materials of all sorts, they were 1% high and 2% for 50 bond lengths, and 1% high and 13% for 53 coordination numbers. No formation energy or thermal conductivity was compared.", "properties": {"density": {"bar": "met", "least_change_taken_as_resolved": "12%"}, "Young's modulus": {"bar": "missed, with an error in a change of 21% (23% among films), against a bar of 11% and 64% for predicting no change", "least_change_taken_as_resolved": "26%"}, "refractive index": {"bar": "missed, with an error in a change of 4.1% among films, against a bar of 3.5% and 19% for predicting no change", "least_change_taken_as_resolved": "7%"}, "dielectric constant κ": {"bar": "missed, with an error in a change of 37% (45% among films), against a bar of 15% and 90% for predicting no change", "least_change_taken_as_resolved": "57%"}, "Tauc gap": {"bar": "missed, with an error in a change of 23%, against a bar of 9% and 39% for predicting no change", "least_change_taken_as_resolved": "26%"}, "mean bond length": {"bar": "missed, with an error in a change of 2.7% among films, against a bar of 2% and 22% for predicting no change", "least_change_taken_as_resolved": "4%"}, "mean coordination number": {"bar": "missed, with an error in a change of 13% (15% among films), against a bar of 10% and 69% for predicting no change", "least_change_taken_as_resolved": "17%"}}}, "atoms_in_the_cell": {"O": 66, "Ta": 22, "Zn": 11}, "density_g_per_cm3": 7.247, "youngs_modulus_gpa": 74.22, "mean_coordination": 5.394, "mean_bond_length_angstrom": 1.964, "formation_energy_ev_per_atom": -2.705, "static_dielectric_constant": 17.286, "refractive_index": 2.047, "tauc_gap_ev": 4.777, "bulk_modulus_gpa": 73.974, "shear_modulus_gpa": 27.844, "electronic_dielectric_constant": 4.034, "hse06_gap_between_levels_at_gamma_ev": 4.849, "failures": [], "structure_from_the_learned_potential": {"cubic_cell_side_angstrom": 10.99, "positions_angstrom": {"O": [[0.584, 2.834, 2.357], [2.572, 6.891, 3.918], [5.972, 1.039, 7.889], [10.659, 5.389, 5.502], [4.782, 0.969, 10.282], [8.321, 10.905, 8.003], [7.391, 1.619, 10.629], [8.913, 1.601, 2.302], [6.696, 9.098, 6.575], [1.876, 4.157, 10.718], [9.553, 8.747, 9.296], [0.133, 5.423, 8.543], [5.582, 6.289, 0.096], [0.418, 6.704, 10.783], [9.401, 8.163, 1.538], [8.964, 4.1, 3.276], [10.307, 8.328, 6.873], [5.163, 9.79, 4.335], [2.061, 4.531, 5.08], [7.701, 10.131, 3.006], [0.018, 5.995, 2.543], [8.983, 10.007, 5.6], [2.444, 10.054, 3.338], [4.793, 7.267, 5.172], [6.656, 3.794, 1.374], [5.733, 1.41, 1.673], [4.993, 4.749, 3.21], [8.038, 7.163, 7.274], [2.319, 1.4, 9.324], [7.002, 8.907, 9.186], [7.366, 7.987, 4.488], [1.065, 3.006, 7.005], [3.493, 2.29, 3.816], [5.604, 6.027, 7.488], [2.682, 9.16, 5.756], [0.932, 9.359, 0.891], [4.174, 3.193, 0.887], [3.766, 9.476, 10.963], [8.934, 2.32, 8.411], [7.429, 6.075, 2.177], [6.867, 3.356, 7.018], [10.722, 10.918, 3.439], [7.065, 5.441, 5.118], [1.466, 6.876, 6.345], [9.315, 1.722, 5.834], [8.381, 6.779, 10.697], [3.334, 1.534, 6.748], [1.112, 1.572, 4.857], [4.03, 10.109, 8.257], [10.783, 0.268, 9.321], [6.496, 2.826, 3.801], [9.289, 4.68, 0.678], [0.121, 8.153, 4.23], [2.417, 0.819, 1.292], [6.951, 0.74, 5.473], [2.579, 5.117, 8.002], [4.552, 3.063, 8.966], [6.637, 8.688, 0.962], [3.122, 6.911, 10.072], [4.288, 3.918, 6.083], [6.617, 4.111, 9.824], [0.528, 10.693, 6.636], [8.711, 10.529, 0.096], [3.852, 8.433, 2.239], [10.117, 2.301, 0.001], [1.509, 8.819, 8.61]], "Ta": [[6.584, 7.033, 6.039], [0.738, 6.442, 4.283], [1.807, 5.641, 9.708], [2.511, 2.66, 5.478], [7.185, 4.573, 3.449], [8.682, 8.944, 7.564], [3.986, 1.015, 8.527], [2.648, 9.933, 1.404], [10.378, 0.323, 5.247], [7.021, 10.018, 4.719], [5.301, 4.187, 7.596], [3.638, 8.658, 4.175], [4.909, 2.856, 2.693], [7.082, 5.347, 0.227], [7.682, 1.609, 7.053], [9.848, 3.049, 1.83], [0.906, 4.946, 6.945], [1.155, 8.719, 6.803], [8.041, 8.789, 10.711], [9.187, 1.175, 9.882], [5.729, 2.522, 10.788], [10.051, 6.399, 0.945]], "Zn": [[3.346, 8.619, 9.279], [3.89, 5.486, 4.652], [7.552, 8.017, 2.575], [5.948, 10.066, 8.088], [2.412, 2.383, 0.119], [4.806, 7.884, 0.663], [7.48, 0.541, 1.67], [1.327, 1.142, 2.921], [0.818, 1.347, 8.081], [10.654, 9.234, 2.586], [0.254, 9.486, 10.012]]}}, "structure_relaxed_by_dft": {"cubic_cell_side_angstrom": 10.966, "positions_angstrom": {"O": [[0.671, 2.807, 2.306], [2.572, 6.871, 3.917], [5.933, 1.079, 7.841], [10.609, 5.377, 5.496], [4.833, 0.901, 10.244], [8.26, 10.895, 8.016], [7.408, 1.693, 10.613], [8.953, 1.586, 2.261], [6.688, 9.068, 6.555], [1.831, 4.201, 10.731], [9.501, 8.723, 9.287], [0.091, 5.431, 8.559], [5.587, 6.238, 0.126], [0.405, 6.758, 10.77], [9.363, 8.152, 1.518], [8.997, 4.056, 3.259], [10.292, 8.314, 6.87], [5.18, 9.74, 4.301], [2.048, 4.535, 5.09], [7.728, 10.107, 2.988], [0.01, 5.954, 2.535], [8.976, 9.992, 5.619], [2.487, 10.091, 3.327], [4.801, 7.242, 5.158], [6.658, 3.787, 1.357], [5.714, 1.408, 1.66], [4.997, 4.734, 3.205], [8.038, 7.133, 7.261], [2.309, 1.401, 9.352], [6.946, 8.874, 9.155], [7.389, 7.962, 4.481], [1.076, 3.015, 7.025], [3.476, 2.284, 3.831], [5.604, 6.016, 7.476], [2.674, 9.14, 5.728], [0.91, 9.366, 0.894], [4.163, 3.192, 0.88], [3.761, 9.467, 10.922], [8.927, 2.332, 8.384], [7.499, 6.043, 2.146], [6.863, 3.379, 6.981], [10.698, 10.89, 3.436], [7.08, 5.416, 5.077], [1.447, 6.856, 6.318], [9.294, 1.746, 5.823], [8.364, 6.763, 10.661], [3.3, 1.509, 6.75], [1.081, 1.587, 4.873], [4.012, 10.075, 8.205], [10.751, 0.232, 9.291], [6.506, 2.796, 3.762], [9.274, 4.647, 0.642], [0.113, 8.138, 4.197], [2.431, 0.837, 1.279], [6.948, 0.744, 5.445], [2.545, 5.17, 8.006], [4.502, 3.03, 8.981], [6.574, 8.653, 0.964], [3.154, 6.905, 10.104], [4.257, 3.897, 6.134], [6.556, 4.112, 9.729], [0.528, 10.66, 6.635], [8.64, 10.52, 0.091], [3.794, 8.396, 2.216], [10.169, 2.293, 10.928], [1.505, 8.736, 8.611]], "Ta": [[6.583, 6.996, 6.014], [0.732, 6.421, 4.28], [1.782, 5.683, 9.718], [2.504, 2.67, 5.498], [7.216, 4.536, 3.41], [8.653, 8.922, 7.543], [3.952, 0.997, 8.522], [2.64, 9.928, 1.378], [10.373, 0.351, 5.236], [7.036, 9.994, 4.705], [5.314, 4.177, 7.642], [3.63, 8.637, 4.15], [4.887, 2.853, 2.694], [7.096, 5.3, 0.187], [7.671, 1.626, 7.032], [9.896, 3.033, 1.793], [0.861, 4.958, 6.956], [1.157, 8.707, 6.792], [7.974, 8.766, 10.688], [9.168, 1.168, 9.855], [5.686, 2.503, 10.749], [10.008, 6.39, 0.954]], "Zn": [[3.368, 8.596, 9.238], [3.891, 5.468, 4.67], [7.498, 7.985, 2.569], [5.952, 10.085, 8.046], [2.324, 2.426, 0.181], [4.719, 7.798, 0.638], [7.464, 0.557, 1.669], [1.376, 1.098, 2.956], [0.805, 1.369, 8.097], [10.588, 9.228, 2.568], [0.237, 9.422, 9.996]]}}, "run_times": ["melt and quench on the learned potential PET-MAD-S 1.6 (with VASP's single points, to correct its pressure), 6 runs (97 to 99 atoms): 3,902 to 11,885 s each on 4 vCPUs (AMD EPYC, Intel Xeon).", "r²SCAN+rVV10 relaxation in VASP, 6 runs (97 to 99 atoms): 878 to 3,043 s each on 16 vCPUs (AMD EPYC, Intel Xeon).", "r²SCAN response to a field in VASP, 4 runs (99 atoms): 1,173 to 2,442 s each on 16 vCPUs (AMD EPYC, Intel Xeon).", "r²SCAN+rVV10 force constants in VASP, 4 runs (99 atoms): 1,063 to 2,171 s each on 16 vCPUs (AMD EPYC, Intel Xeon).", "r²SCAN+rVV10 elastic constants in VASP, 6 runs (97 to 99 atoms): 1,846 to 2,845 s each on 16 vCPUs (AMD EPYC, Intel Xeon).", "HSE06 levels in VASP, 4 runs (99 atoms): 277 to 357 s each on 16 vCPUs (AMD EPYC).", "r²SCAN optical spectrum in VASP, 4 runs (99 atoms): 881 to 1,334 s each on 16 vCPUs (AMD EPYC, Intel Xeon)."]}